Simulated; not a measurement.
{"formula": "Pd2Zn", "space_group": "Pnma", "property": "plasma frequency and Fermi velocity", "method": {"name": "r²SCAN", "program": "The DFT code and BoltzTraP2 26.3.1", "known_error": "In our tests on 28 metals, its plasma frequencies missed the measured ones by 13% in the median and were mostly too high, most of all in the magnets Fe and FeSn, at 1.7 and 2.6 times the measured."}, "notes": ["BoltzTraP2 interpolated the bands from 525 irreducible k-points. The sums over the Fermi surface are at 300 K, without spin–orbit coupling. The plasma frequency is Drude's, unscreened. All electrons are taken to have one mean free path λ, which isn't calculated. Correlations that make electrons heavier are left out."], "caution": "The crystal's structure or ground state is in some doubt; see the notes after the results.", "structure": {"cell": {"a": 5.349, "b": 4.151, "c": 7.742}, "sites": [["Pd", "4c", 0.0403, 0.25, 0.2233], ["Pd", "4c", 0.1717, 0.25, 0.5692], ["Zn", "4c", 0.1849, 0.25, 0.9006]], "relaxed_in": "r²SCAN", "starting_structure": "a calculated one from the Materials Project"}, "values": {"plasma_frequency_eV": 4.47, "rms_fermi_velocity_1e5_m_per_s": 6.98, "resistivity_times_mean_free_path_1e-16_ohm_m2": 18.0, "lowest_plasma_frequency_eV": 3.82, "highest_plasma_frequency_eV": 4.79, "resistivity_times_mean_free_path_along_best_axis_1e-16_ohm_m2": 15.2, "resistivity_times_mean_free_path_along_worst_axis_1e-16_ohm_m2": 26.5}, "ground_state": {"method": "r²SCAN", "program": "dft", "energy_above_hull_meV_per_atom": 0, "magnetic_order": "none"}, "notes_on_the_results": {"notes": ["The plasma frequency is 4.79 eV along c, 4.75 along a and 3.82 along b, with a root mean square of 4.47.", "The resistivity times λ is 15.2 × 10⁻¹⁶ Ω m² along a, 15.9 along c and 26.5 along b, with a harmonic mean of 18.0.", "The remaining notes are on the crystal's structure and ground state.", "Learned potentials relaxed some other structures of this formula and put them higher, and DFT didn't calculate them, so one may still be lower."]}, "run_times": {"this_property": ["r²SCAN single point with band energies, 5 runs (12 atoms, 280 k-points): from 9 s (bands at 90 k-points) to 18 s (bands at 320 k-points) on 16 vCPUs (AMD EPYC), summing to 72 s.", "BoltzTraP2, band interpolation and Boltzmann transport, 3 runs (12 atoms, 8 bands): from 11 s (90 irreducible k-points) to 13 s (525 irreducible k-points) on 4 vCPUs (AMD EPYC), summing to 37 s.", "Together these used 22 vCPU-minutes."]}}